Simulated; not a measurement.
{"formula": "C2HK5N4", "space_group": "P4/ncc", "property": "phonon spectrum", "method": {"name": "harmonic phonons by finite displacements in r²SCAN+rVV10", "program": "The DFT code for the forces and phonopy 4.13 for the interpolation, with our own scripts for the force constants and sums", "known_error": "In our tests of r²SCAN on insulators without moments, the highest optical frequency at Γ, without any longitudinal shift, was typically 1.3% from the measured one (91 crystals) and the entropy at 298 K 1.2% (62), with nine in ten within about 6 and 4%, but one soft polar mode was 30% too low."}, "notes": ["The force constants are from frozen waves at 6 distinct wavevectors, on a superlattice that is at least 17 Å across.", "The LO–TO splitting is from Born charges and ε∞ found by perturbation theory with r²SCAN.", "The optical frequencies at Γ are without the shift of the longitudinal modes.", "The sums over the modes are given whether or not the crystal survives to each temperature, and leave out anharmonicity and thermal expansion.", "An instability between the calculated wavevectors could be missed, as could a weak one to a uniform strain.", "The Debye temperature is that of a Debye spectrum with the same mean frequency, and can lie far from the usual one, which rests on the sound waves.", "The dispersion's lines are in the reciprocal axes of the conventional cell, and run from Γ up to the wave that doubles the primitive cell. A point with * is interpolated, which is least sure for the lowest branches, and can make a real mode imaginary. At ζ = 0 the longitudinal modes have their shift for that direction. Only the lowest and the highest modes are listed, and … stands for the rest.", "The remaining notes are on the crystal's structure and ground state.", "The gap in r²SCAN+rVV10 is typically 20 to 30% too narrow, by our tests."], "values": {"has_imaginary_modes": false, "highest_frequency_cm-1": 2077, "optical_frequencies_at_gamma_cm-1": [49, 58, 58, 64, 64, 68, 68, 71, 71, 76, 78, 89, 89, 90, 92, 94, 94, 95, 97, 97, 98, 102, 109, 109, 109, 110, 111, 111, 113, 113, 116, 119, 122, 124, 128, 128, 128, 130, 130, 130, 130, 132, 134, 134, 134, 138, 138, 143, 143, 154, 154, 154, 155, 155, 156, 156, 159, 159, 160, 165, 168, 168, 170, 170, 175, 185, 185, 185, 187, 187, 188, 190, 190, 194, 195, 195, 196, 197, 198, 198, 199, 199, 200, 208, 211, 212, 213, 213, 216, 220, 221, 221, 224, 224, 230, 235, 237, 604, 604, 608, 608, 611, 611, 630, 630, 669, 669, 669, 669, 671, 671, 673, 673, 680, 684, 687, 687, 688, 689, 689, 689, 689, 691, 744, 764, 1270, 1270, 1270, 1270, 1270, 1270, 1270, 1270, 1993, 1997, 1997, 2004, 2010, 2010, 2027, 2074], "highest_longitudinal_frequency_at_gamma_cm-1": 2077, "frequencies_at_zone_boundary_cm-1": {"Z": [33, 33, 33, 33, 71, 71, 78, 78, 78, 78, 78, 78, 80, 80, 80, 80, 88, 88, 92, 92, 101, 101, 103, 103, 104, 104, 104, 104, 106, 106, 107, 107, 107, 107, 108, 108, 122, 122, 122, 122, 127, 127, 128, 128, 132, 132, 133, 133, 133, 133, 148, 148, 151, 151, 156, 156, 159, 159, 159, 159, 170, 170, 172, 172, 172, 172, 174, 174, 186, 186, 186, 186, 188, 188, 192, 192, 192, 192, 193, 193, 198, 198, 198, 198, 209, 209, 209, 209, 215, 215, 218, 218, 218, 218, 222, 222, 228, 228, 251, 251, 605, 605, 605, 605, 621, 621, 621, 621, 669, 669, 669, 669, 671, 671, 673, 673, 687, 687, 688, 688, 689, 689, 689, 689, 717, 717, 746, 746, 1270, 1270, 1270, 1270, 1270, 1270, 1270, 1270, 1999, 1999, 2004, 2004, 2004, 2004, 2075, 2075], "X": [38, 38, 48, 48, 69, 69, 73, 73, 74, 74, 81, 81, 85, 85, 87, 87, 88, 88, 94, 94, 95, 95, 97, 97, 100, 100, 105, 105, 109, 109, 110, 110, 116, 116, 117, 117, 119, 119, 120, 120, 126, 126, 132, 132, 135, 135, 136, 136, 143, 143, 143, 143, 146, 146, 149, 149, 152, 152, 159, 159, 162, 162, 165, 165, 171, 171, 174, 174, 182, 182, 182, 182, 189, 189, 191, 191, 194, 194, 197, 197, 198, 198, 205, 205, 207, 207, 207, 207, 214, 214, 216, 216, 218, 218, 222, 222, 233, 233, 255, 255, 609, 609, 612, 612, 616, 616, 650, 650, 669, 669, 670, 670, 672, 672, 673, 673, 682, 682, 688, 688, 688, 688, 688, 688, 690, 690, 752, 752, 1269, 1269, 1270, 1270, 1270, 1270, 1270, 1270, 1997, 1997, 2002, 2002, 2018, 2018, 2044, 2044], "M": [47, 47, 61, 61, 66, 66, 76, 76, 78, 78, 80, 80, 84, 84, 89, 89, 94, 94, 96, 96, 99, 99, 101, 101, 101, 101, 102, 102, 109, 109, 110, 110, 112, 112, 116, 116, 118, 118, 125, 125, 127, 127, 128, 128, 130, 130, 136, 136, 141, 141, 142, 142, 146, 146, 146, 146, 149, 149, 160, 160, 160, 160, 164, 164, 166, 166, 172, 172, 178, 178, 180, 180, 186, 186, 194, 194, 195, 195, 196, 196, 199, 199, 205, 205, 207, 207, 211, 211, 213, 213, 214, 214, 220, 220, 228, 228, 229, 229, 258, 258, 601, 601, 612, 612, 613, 613, 664, 664, 669, 669, 669, 669, 673, 673, 678, 678, 682, 682, 688, 688, 688, 688, 688, 688, 690, 690, 751, 751, 1269, 1269, 1270, 1270, 1270, 1270, 1270, 1270, 2002, 2002, 2010, 2010, 2017, 2017, 2030, 2030], "R": [57, 57, 57, 57, 66, 66, 66, 66, 78, 78, 78, 78, 90, 90, 90, 90, 92, 92, 92, 92, 101, 101, 101, 101, 105, 105, 105, 105, 110, 110, 110, 110, 113, 113, 113, 113, 118, 118, 118, 118, 119, 119, 119, 119, 127, 127, 127, 127, 136, 136, 136, 136, 148, 148, 148, 148, 161, 161, 161, 161, 170, 170, 170, 170, 175, 175, 175, 175, 183, 183, 183, 183, 188, 188, 188, 188, 198, 198, 198, 198, 200, 200, 200, 200, 207, 207, 207, 207, 216, 216, 216, 216, 218, 218, 218, 218, 244, 244, 244, 244, 612, 612, 612, 612, 624, 624, 624, 624, 669, 669, 669, 669, 673, 673, 673, 673, 688, 688, 688, 688, 688, 688, 688, 688, 726, 726, 726, 726, 1270, 1270, 1270, 1270, 1270, 1270, 1270, 1270, 2000, 2000, 2000, 2000, 2035, 2035, 2035, 2035], "A": [64, 64, 64, 64, 69, 69, 69, 69, 79, 79, 79, 79, 85, 85, 85, 85, 96, 96, 96, 96, 97, 97, 97, 97, 107, 107, 107, 107, 111, 111, 111, 111, 114, 114, 114, 114, 119, 119, 119, 119, 128, 128, 128, 128, 132, 132, 132, 132, 136, 136, 136, 136, 137, 137, 137, 137, 145, 145, 145, 145, 169, 169, 169, 169, 178, 178, 178, 178, 182, 182, 182, 182, 189, 189, 189, 189, 193, 193, 193, 193, 204, 204, 204, 204, 208, 208, 208, 208, 212, 212, 212, 212, 227, 227, 227, 227, 242, 242, 242, 242, 603, 603, 603, 603, 639, 639, 639, 639, 669, 669, 669, 669, 673, 673, 673, 673, 688, 688, 688, 688, 688, 688, 688, 688, 722, 722, 722, 722, 1270, 1270, 1270, 1270, 1270, 1270, 1270, 1270, 2014, 2014, 2014, 2014, 2019, 2019, 2019, 2019]}, "dispersion_cm-1": {"(ζ, 0, 0)": {"ζ = 0": [0, 0, 0, 49, 58, 58, 64, 64, 68, 68, 71, 71, 76, 78, 89, 89, 90, 92, 94, 94, 95, 97, "…", 2004, 2010, 2010, 2010, 2027, 2074], "ζ = 1/4*": [20, 25, 44, 51, 62, 65, 66, 70, 70, 72, 72, 74, 74, 80, 84, "…", 2007, 2012, 2022, 2024, 2065], "ζ = 1/2": [38, 38, 48, 48, 69, 69, 73, 73, 74, 74, 81, 81, 85, 85, 87, 87, 88, 88, 94, 94, 95, 95, 97, 97, 100, 100, 105, 105, 109, 109, "…", 1270, 1270, 1997, 1997, 2002, 2002, 2018, 2018, 2044, 2044]}, "(ζ, ζ, 0)": {"ζ = 0": [0, 0, 0, 49, 58, 58, 64, 64, 68, 68, 71, 71, 76, 78, 89, 89, 90, 92, 94, 94, 95, 97, "…", 2004, 2010, 2010, 2010, 2027, 2074], "ζ = 1/4*": [29, 37, 51, 60, 64, 65, 68, 71, 72, 72, 75, 77, 80, 84, 84, "…", 2010, 2014, 2019, 2024, 2057], "ζ = 1/2": [47, 47, 61, 61, 66, 66, 75, 75, 79, 79, 80, 80, 84, 84, 89, 89, 94, 94, 96, 96, 99, 99, 101, 101, 101, 101, 102, 102, 109, 109, "…", 1270, 1270, 2002, 2002, 2011, 2011, 2017, 2017, 2030, 2030]}, "(0, 0, ζ)": {"ζ = 0": [0, 0, 0, 49, 58, 58, 64, 64, 68, 68, 71, 71, 76, 78, 89, 89, 90, 94, 94, 94, 95, 97, 97, "…", 1997, 1997, 2004, 2010, 2010, 2074, 2077], "ζ = 1/4*": [17, 17, 39, 48, 48, 60, 70, 70, 73, 73, 75, 75, 77, 80, 89, 89, 90, 92, 95, 95, 95, 97, "…", 1999, 1999, 2003, 2008, 2008, 2074, 2076], "ζ = 1/2": [33, 33, 33, 33, 71, 71, 78, 78, 78, 78, 78, 78, 80, 80, 80, 80, 88, 88, 92, 92, 101, 101, 103, 103, 104, 104, 104, 104, 106, 106, 107, 107, 107, 107, 108, 108, 121, 121, 121, 121, 127, 127, "…", 1270, 1270, 1270, 1270, 1270, 1270, 1270, 1270, 1999, 1999, 2004, 2004, 2004, 2004, 2075, 2075]}}, "density_of_states": {"bin_width_cm-1": 200, "percent_of_modes": [57, 13, 0, 19, 0, 0, 6, 0, 0, 1, 4]}, "mean_frequency_cm-1": 413, "mean_frequency_by_element_cm-1": {"K": 125, "C": 847, "N": 496, "H": 649}, "debye_temperature_of_the_mean_frequency_K": 792, "widest_gap_cm-1": 723, "branch_groups": [{"branches": 100, "range_cm-1": [0, 266], "kinetic_energy_percent": {"K": 60, "N": 33}}, {"branches": 28, "range_cm-1": [601, 764], "kinetic_energy_percent": {"H": 42, "C": 42, "N": 15}}, {"branches": 8, "range_cm-1": [1269, 1270], "kinetic_energy_percent": {"N": 100}}, {"branches": 8, "range_cm-1": [1993, 2077], "kinetic_energy_percent": {"C": 70, "N": 30}}], "zero_point_energy_meV_per_atom": 76.8, "vibrational_free_energy_meV_per_atom": {"50 K": 76, "100 K": 73, "200 K": 59, "298 K": 35, "600 K": -71, "1000 K": -265}, "vibrational_entropy_J_per_K_mol_atoms": {"50 K": 2.7, "100 K": 9.0, "200 K": 19.1, "298 K": 26.2, "600 K": 40.5, "1000 K": 52.2}, "isochoric_heat_capacity_J_per_K_mol_atoms": {"50 K": 5.8, "100 K": 12.1, "200 K": 16.7, "298 K": 18.9, "600 K": 22.0, "1000 K": 23.5}, "isochoric_specific_heat_at_298_K_J_per_g_K": 0.818, "mean_on_site_force_constant_N_per_m": {"K": 42, "C": 834, "N": 444, "H": 25}, "rms_displacement_along_one_axis_at_298_K_Å": {"K": 0.14, "C": 0.12, "N": 0.146, "H": 0.19}, "rms_displacement_along_one_axis_at_0_K_Å": {"K": 0.063, "C": 0.064, "N": 0.076, "H": 0.164}, "rms_displacement_by_axis_at_298_K_Å": {"K": {"c": 0.143, "perpendicular to c": 0.138}, "C": {"c": 0.13, "perpendicular to c": 0.114}, "N": {"c": 0.142, "perpendicular to c": 0.148}, "H": {"c": 0.178, "perpendicular to c": 0.196}}}, "structure": {"origin_choice": 2, "cell": {"a": 8.982, "c": 10.915}, "sites": [["K", "4c", 0.25, 0.25, 0.1509], ["K", "16g", 0.0442, 0.6453, 0.1019], ["C", "8f", 0.1037, 0.8963, 0.25], ["N", "16g", 0.0551, 0.6532, 0.8478], ["H", "4c", 0.25, 0.25, 0.4023]], "relaxed_in": "r²SCAN+rVV10", "starting_structure": "a measured one from the Crystallography Open Database"}, "ground_state": {"method": "r²SCAN+rVV10", "program": "dft", "energy_above_hull_meV_per_atom": 0, "magnetic_order": "none"}, "notes_on_the_results": {"notes": ["The zone's boundary is listed only where a wave doubles the cell. The softest mode there has 71% of its kinetic energy on K and 22% on N, and moves the atoms mostly perpendicular to c."]}, "run_times": {"this_property": ["r²SCAN+rVV10 single point, 89 runs: from 13 s (48 atoms, 16 k-points) to 47 s (96 atoms, 8 k-points) on 16 vCPUs, summing to 47 min.", "r²SCAN DFPT permittivity and Born charges with their ground state (48 atoms, 3×3×3 k-mesh, further k-points of its own for the field's response): 31 s on 16 vCPUs (AMD EPYC).", "phonopy, phonon spectrum and thermal properties from given force constants (48 atoms): 8 s on 4 vCPUs (AMD EPYC).", "phonopy, phonon density of states from given force constants (48 atoms): 3 s on 4 vCPUs (AMD EPYC).", "phonopy, phonon dispersion from given force constants (48 atoms): 3 s on 4 vCPUs (AMD EPYC).", "Together these used 13 vCPU-hours."]}}